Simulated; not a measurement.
{"material": "ScCu on Ga₂AsP(001)", "family": "metallic compounds on III–V and II–VI semiconductors", "design": {"semiconductor": "Ga2AsP", "face": "(001)", "contact": "ScCu"}, "name": "ScCu on Ga₂AsP(001)", "semiconductor": "Ga2AsP", "semiconductor_face": "(001)", "contact": "ScCu", "contact_structure": "relaxed from COD 1523972", "contact_space_group": "Pm-3m", "spin": "none, so any magnetic order is left out", "terminating_element": null, "segregated_element": null, "method": "Periodic cells of alternating semiconductor and contact, each with two interfaces and its own orientation of the contact, which takes the strain. The learned potential PET-MAD chose each cell's endings and arrangement. Our DFT code then relaxed all but the semiconductor's middle in r²SCAN (PAW, 480 eV). A barrier joins r²SCAN's Fermi level to the bulk's HSE06 band edges through the electrostatic potential in that middle, with spin–orbit coupling in the valence edge. It and the interface energy are means of the cell's two interfaces. The interface energy is against the bulk semiconductor and the strained contact, whose strain energy is the learned potential's, at the chemical potentials given, which are in the middle of any range that is left free, and against the pure element for any added atoms. That with no reservoir has each cell at the potentials that favour it least, of those that the two crystals allow with the difference between the two mixed elements held as given. A relaxation has settled once its forces are under 0.12 eV/Å and the next step promises under 0.03 eV, or once they are under 0.35 eV/Å and two steps have gained under 0.03 eV.", "check_against_measurements": {"summary": "This method failed its comparison with measurements on such contacts. Against 47 published barriers of cleanly laid contacts on III–V crystals, nearly all pure metals and two on an antimony-covered face, it was 0.30 eV off (root mean square), and 0.19 eV too low on average. The difference between two contacts on one crystal was 0.22 eV off, which is worse than the 0.17 eV of predicting none, though the difference between two semiconductors under one metal did beat that. These compounds, the ordered alloys and interface energies are unchecked. So these values are this method's, and aren't known to be a real contact's.", "properties": {}}, "notes": ["arsenic's chemical potential is against its layers as r²SCAN relaxed them, which lie much further apart than in grey arsenic", "every interface is clean and at 0 K; the search lets the outer 3 to 4 Å of each crystal mix, which for a reactive metal can take up most or all of the contact, as that may be only 11 Å thick", "the search is short and can miss the lowest arrangement, and the barriers have no image lowering or band bending", "the k-mesh is shifted to leave out the zone's centre, so states at a band's very edge aren't sampled; a negative barrier means that the Fermi level lies in the band, and its size is rough", "VASP supplied the band edges' small steps from the k-mesh to the true extrema, and the spin–orbit shift", "the two mixed elements' chemical potentials differ as the energies of formation of GaAs and GaP do, or as nearly as the contact allows", "Ga₂AsP is an ordered crystal, which stands for the alloy with equal parts"], "caution": "Some of these results are doubtful; see the notes after them.", "electron_barrier_eV": 0.73, "hole_barrier_eV": 1.08, "hse06_band_gap_eV": 1.81, "interface_energy_J_per_m2": -0.91, "interface_energy_with_no_reservoir_J_per_m2": -0.52, "values_are": "means over the cells", "cells_without_a_result": 0, "barrier_standard_error_eV": 0.07, "barrier_standard_error_is": "from the 0.14 eV by which such a contact's cells usually scatter", "chemical_potentials_against_the_elements_eV": {"Ga": -0.44, "As": -0.44, "P": -0.59, "Sc": -0.29, "Cu": -0.29}, "cells": [{"contact_face": "(110)", "contact_strains_percent": [5.2, -0.8], "area_angstrom2": 92.7, "formula": "As30Cu30Ga54P28Sc37", "electron_barrier_eV": 0.75, "hole_barrier_eV": 1.06, "interface_energy_J_per_m2": -1.01, "depth_of_the_deepest_atom_whose_bonding_differs_from_the_bulks_angstrom": 4.4, "k_mesh": [4, 2, 1], "largest_force_eV_per_angstrom": 0.075, "relaxation_settled": true, "thickest_mixed_layer_angstrom": 5.4, "contact_atoms": 67, "contact_atoms_over_3.6_angstrom_from_the_semiconductors": 19, "structure_from_the_learned_potential": {"lattice_angstrom": [[0.0, 7.861, 0.0], [-11.791, 0.0, 0.0], [2.262, 0.505, 37.919]], "species": ["Cu", "Cu", "P", "Cu", "Cu", "Sc", "Cu", "Sc", "Sc", "Cu", "Sc", "Sc", "Ga", "Cu", "P", "Cu", "P", "P", "Sc", "Ga", "Sc", "Cu", "Ga", "Ga", "Sc", "Sc", "As", "Sc", "Ga", "Sc", "Sc", "Sc", "As", "As", "As", "Ga", "As", "As", "Ga", "Ga", "Ga", "Ga", "Ga", "Ga", "P", "P", "P", "P", "P", "P", "Ga", "Ga", "Ga", "Ga", "Ga", "Ga", "As", "As", "As", "As", "As", "As", "Ga", "Ga", "Ga", "Ga", "Ga", "Ga", "P", "P", "P", "P", "P", "P", "Ga", "Ga", "Ga", "Ga", "Ga", "Ga", "As", "As", "As", "As", "As", "As", "Ga", "Ga", "Ga", "Ga", "Ga", "Ga", "P", "P", "P", "P", "P", "P", "Ga", "Ga", "Ga", "Ga", "Ga", "Ga", "As", "As", "As", "As", "As", "As", "Ga", "Ga", "Ga", "Ga", "Ga", "Ga", "P", "P", "P", "P", "P", "P", "Ga", "Cu", "Ga", "Ga", "Ga", "Ga", "Sc", "Sc", "Sc", "Sc", "As", "Sc", "Ga", "Cu", "As", "As", "Cu", "As", "Sc", "As", "Cu", "Sc", "Sc", "Cu", "Sc", "Sc", "Cu", "Sc", "As", "Cu", "Sc", "Cu", "Cu", "Sc", "Sc", "Sc", "Sc", "Sc", "Sc", "Cu", "Cu", "Cu", "Cu", "Cu", "Cu", "Sc", "Sc", "Sc", "Sc", "Sc", "Sc", "Cu", "Cu", "Cu", "Cu", "Cu", "Cu"], "cartesian_positions_angstrom": [[-9.741, 5.461, -15.97], [-4.779, -0.315, -15.623], [-8.65, -0.101, -15.691], [-5.62, 2.71, -15.505], [-4.07, 4.954, -15.548], [-1.219, 5.063, -15.684], [-2.063, -0.214, -15.363], [-9.004, 2.802, -15.451], [-6.881, 5.428, -15.323], [-11.82, 2.541, -15.267], [-3.044, 2.322, -14.895], [-11.131, -0.112, -14.877], [-10.88, 4.64, -14.05], [-8.888, 6.05, -13.67], [-6.971, 3.044, -13.775], [-5.498, 1.106, -13.545], [-2.747, 4.607, -13.566], [-10.435, 2.019, -13.326], [-3.79, 6.908, -13.173], [-1.472, 0.716, -13.096], [-8.15, 0.774, -13.264], [-0.986, 6.203, -13.145], [-6.425, 6.563, -12.834], [-10.784, 5.542, -11.736], [-4.971, 3.97, -12.363], [-0.857, 3.272, -12.262], [-3.704, 1.577, -11.959], [-8.704, 3.674, -11.98], [-8.509, 6.722, -11.324], [-10.963, 0.532, -11.285], [-5.855, 0.15, -10.452], [-2.172, 0.203, -10.196], [-8.459, 1.375, -10.31], [-4.009, 5.886, -10.07], [-0.037, 6.294, -9.666], [-6.514, 3.024, -10.252], [-0.48, 2.314, -9.719], [-7.887, 5.309, -9.493], [-2.13, 5.786, -8.354], [-5.766, 5.844, -8.26], [-9.904, 5.875, -8.168], [-10.151, 1.924, -8.4], [-2.498, 2.069, -8.142], [-5.1, 2.014, -8.37], [-9.837, 7.89, -6.955], [-9.863, 3.846, -6.97], [-5.874, 7.9, -7.056], [-5.821, 3.872, -6.961], [-1.988, 7.839, -7.005], [-1.984, 3.965, -6.9], [-7.861, 7.862, -5.61], [-7.861, 3.931, -5.61], [-3.93, 7.862, -5.61], [-3.93, 3.931, -5.61], [0.0, 0.0, -5.61], [0.0, 3.931, -5.61], [-7.861, 1.965, -4.171], [-7.861, 5.896, -4.171], [-3.93, 1.965, -4.171], [-3.93, 5.896, -4.171], [-11.791, 1.965, -4.171], [-11.791, 5.896, -4.171], [-9.826, 1.965, -2.731], [-9.826, 5.896, -2.731], [-5.896, 1.965, -2.731], [-5.896, 5.896, -2.731], [-1.965, 1.965, -2.731], [-1.965, 5.896, -2.731], [-9.826, 7.862, -1.39], [-9.826, 3.931, -1.39], [-5.896, 7.862, -1.39], [-5.896, 3.931, -1.39], [-1.965, 7.862, -1.39], [-1.965, 3.931, -1.39], [-7.861, 7.862, -0.048], [-7.861, 3.931, -0.048], [-3.93, 7.862, -0.048], [-3.93, 3.931, -0.048], [0.0, 0.0, -0.048], [0.0, 3.931, -0.048], [-7.861, 1.965, 1.39], [-7.861, 5.896, 1.39], [-3.93, 1.965, 1.39], [-3.93, 5.896, 1.39], [-11.791, 1.965, 1.39], [-11.791, 5.896, 1.39], [-9.826, 1.965, 2.83], [-9.826, 5.896, 2.83], [-5.896, 1.965, 2.83], [-5.896, 5.896, 2.83], [-1.965, 1.965, 2.83], [-1.965, 5.896, 2.83], [-9.826, 7.862, 4.172], [-9.826, 3.931, 4.172], [-5.896, 7.862, 4.172], [-5.896, 3.931, 4.172], [-1.965, 7.862, 4.172], [-1.965, 3.931, 4.172], [-7.861, 7.862, 5.513], [-7.861, 3.931, 5.513], [-3.93, 7.862, 5.513], [-3.93, 3.931, 5.513], [0.0, 0.0, 5.513], [0.0, 3.931, 5.513], [-7.824, 1.97, 6.948], [-7.896, 5.897, 6.945], [-3.821, 1.952, 6.928], [-3.91, 5.906, 6.93], [-11.813, 1.956, 6.978], [-11.872, 5.896, 7.033], [-5.893, 5.932, 8.285], [-5.785, 2.041, 8.28], [-9.826, 1.913, 8.33], [-9.854, 5.86, 8.38], [-1.928, 1.906, 8.504], [-2.07, 5.881, 8.529], [-5.79, 3.998, 9.655], [-5.79, 0.064, 9.633], [-2.175, 3.855, 9.833], [-9.823, 7.844, 9.805], [-9.809, 3.839, 9.795], [-2.149, 7.832, 10.011], [-7.717, 0.683, 10.714], [-4.122, 0.732, 11.014], [-7.663, 3.626, 11.03], [-0.255, 3.533, 11.168], [-4.057, 3.246, 11.383], [-1.033, 6.108, 11.521], [-9.807, 5.738, 11.656], [-5.612, 6.028, 11.628], [-10.157, 1.589, 11.858], [-1.912, 0.658, 12.615], [-7.859, 7.14, 12.852], [-6.749, 2.011, 13.177], [-2.945, 5.664, 13.392], [-7.386, 4.667, 13.297], [-4.505, 0.006, 13.366], [-11.167, 7.543, 13.582], [-4.901, 4.238, 13.58], [-9.523, 3.424, 13.65], [-0.103, 4.811, 13.775], [-1.904, 2.797, 14.072], [-8.856, 0.62, 14.622], [-6.469, 6.782, 15.188], [-4.36, 1.838, 15.302], [-5.947, 4.127, 15.779], [-11.188, 1.905, 15.409], [-0.936, 6.98, 15.876], [-10.054, 6.749, 15.934], [-8.75, 4.141, 16.062], [-7.057, 1.729, 15.901], [-3.673, 7.084, 15.681], [-2.711, 4.416, 15.954], [-1.93, 1.578, 16.181], [-11.619, 4.543, 16.423], [-0.98, 2.878, 18.238], [-6.481, 2.899, 18.332], [-2.951, 0.297, 18.111], [-10.621, 5.812, 18.39], [-8.81, 0.596, 17.731], [-4.788, 5.618, 17.85], [-1.636, 5.642, 18.182], [-7.482, 5.789, 17.678], [-3.849, 2.811, 17.849], [-11.604, 0.509, 17.877], [-10.168, 3.023, 18.03], [-5.624, 0.345, 17.466], [-10.624, 1.765, 20.418], [-4.532, 1.506, 20.676], [-0.941, 7.159, 20.325], [-8.628, 4.318, 20.1], [-6.688, 7.183, 19.829], [-2.98, 4.292, 20.092], [-12.019, 4.263, 20.362], [-5.758, 4.688, 20.328], [-1.768, 1.933, 20.68], [-9.4, 7.186, 20.441], [-7.916, 1.632, 20.606], [-3.674, 6.784, 20.255]]}, "structure_relaxed_in_r2scan": {"lattice_angstrom": [[0.0, 7.861, 0.0], [-11.791, 0.0, 0.0], [2.285, 0.485, 37.894]], "species": ["Cu", "Cu", "P", "Cu", "Cu", "Sc", "Cu", "Sc", "Sc", "Cu", "Sc", "Sc", "Ga", "Cu", "P", "Cu", "P", "P", "Sc", "Ga", "Sc", "Cu", "Ga", "Ga", "Sc", "Sc", "As", "Sc", "Ga", "Sc", "Sc", "Sc", "As", "As", "As", "Ga", "As", "As", "Ga", "Ga", "Ga", "Ga", "Ga", "Ga", "P", "P", "P", "P", "P", "P", "Ga", "Ga", "Ga", "Ga", "Ga", "Ga", "As", "As", "As", "As", "As", "As", "Ga", "Ga", "Ga", "Ga", "Ga", "Ga", "P", "P", "P", "P", "P", "P", "Ga", "Ga", "Ga", "Ga", "Ga", "Ga", "As", "As", "As", "As", "As", "As", "Ga", "Ga", "Ga", "Ga", "Ga", "Ga", "P", "P", "P", "P", "P", "P", "Ga", "Ga", "Ga", "Ga", "Ga", "Ga", "As", "As", "As", "As", "As", "As", "Ga", "Ga", "Ga", "Ga", "Ga", "Ga", "P", "P", "P", "P", "P", "P", "Ga", "Cu", "Ga", "Ga", "Ga", "Ga", "Sc", "Sc", "Sc", "Sc", "As", "Sc", "Ga", "Cu", "As", "As", "Cu", "As", "Sc", "As", "Cu", "Sc", "Sc", "Cu", "Sc", "Sc", "Cu", "Sc", "As", "Cu", "Sc", "Cu", "Cu", "Sc", "Sc", "Sc", "Sc", "Sc", "Sc", "Cu", "Cu", "Cu", "Cu", "Cu", "Cu", "Sc", "Sc", "Sc", "Sc", "Sc", "Sc", "Cu", "Cu", "Cu", "Cu", "Cu", "Cu"], "cartesian_positions_angstrom": [[-9.709, 5.463, -15.928], [-4.788, -0.301, -15.635], [-8.646, -0.105, -15.672], [-5.624, 2.732, -15.502], [-4.076, 4.962, -15.515], [-1.207, 5.079, -15.697], [-2.044, -0.194, -15.342], [-8.966, 2.81, -15.454], [-6.866, 5.427, -15.302], [-11.766, 2.553, -15.328], [-3.052, 2.321, -14.905], [-11.148, -0.11, -14.873], [-10.885, 4.647, -14.042], [-8.884, 6.048, -13.633], [-6.94, 3.001, -13.762], [-5.516, 1.093, -13.545], [-2.704, 4.604, -13.564], [-10.454, 2.061, -13.353], [-3.795, 6.89, -13.194], [-1.51, 0.683, -13.035], [-8.182, 0.791, -13.233], [-0.993, 6.199, -13.158], [-6.44, 6.559, -12.822], [-10.798, 5.51, -11.723], [-4.95, 3.97, -12.391], [-0.855, 3.24, -12.262], [-3.757, 1.548, -11.926], [-8.648, 3.677, -11.989], [-8.518, 6.773, -11.294], [-10.995, 0.543, -11.324], [-5.848, 0.137, -10.458], [-2.162, 0.158, -10.248], [-8.476, 1.438, -10.309], [-4.015, 5.862, -10.078], [-0.003, 6.315, -9.667], [-6.49, 3.042, -10.256], [-0.488, 2.322, -9.694], [-7.892, 5.34, -9.496], [-2.118, 5.797, -8.363], [-5.772, 5.851, -8.261], [-9.884, 5.896, -8.169], [-10.152, 1.93, -8.404], [-2.489, 2.05, -8.137], [-5.114, 2.013, -8.355], [-9.84, 7.902, -6.932], [-9.859, 3.862, -6.962], [-5.868, 7.901, -7.025], [-5.824, 3.884, -6.951], [-1.988, 7.827, -6.984], [-1.99, 3.967, -6.899], [-7.861, 7.862, -5.61], [-7.861, 3.931, -5.61], [-3.93, 7.862, -5.61], [-3.93, 3.931, -5.61], [0.0, 0.0, -5.61], [0.0, 3.931, -5.61], [-7.861, 1.965, -4.171], [-7.861, 5.896, -4.171], [-3.93, 1.965, -4.171], [-3.93, 5.896, -4.171], [-11.791, 1.965, -4.171], [-11.791, 5.896, -4.171], [-9.826, 1.965, -2.731], [-9.826, 5.896, -2.731], [-5.896, 1.965, -2.731], [-5.896, 5.896, -2.731], [-1.965, 1.965, -2.731], [-1.965, 5.896, -2.731], [-9.826, 7.862, -1.39], [-9.826, 3.931, -1.39], [-5.896, 7.862, -1.39], [-5.896, 3.931, -1.39], [-1.965, 7.862, -1.39], [-1.965, 3.931, -1.39], [-7.861, 7.862, -0.048], [-7.861, 3.931, -0.048], [-3.93, 7.862, -0.048], [-3.93, 3.931, -0.048], [0.0, 0.0, -0.048], [0.0, 3.931, -0.048], [-7.861, 1.965, 1.39], [-7.861, 5.896, 1.39], [-3.93, 1.965, 1.39], [-3.93, 5.896, 1.39], [-11.791, 1.965, 1.39], [-11.791, 5.896, 1.39], [-9.826, 1.965, 2.83], [-9.826, 5.896, 2.83], [-5.896, 1.965, 2.83], [-5.896, 5.896, 2.83], [-1.965, 1.965, 2.83], [-1.965, 5.896, 2.83], [-9.826, 7.862, 4.172], [-9.826, 3.931, 4.172], [-5.896, 7.862, 4.172], [-5.896, 3.931, 4.172], [-1.965, 7.862, 4.172], [-1.965, 3.931, 4.172], [-7.861, 7.862, 5.513], [-7.861, 3.931, 5.513], [-3.93, 7.862, 5.513], [-3.93, 3.931, 5.513], [0.0, 0.0, 5.513], [0.0, 3.931, 5.513], [-7.839, 1.969, 6.949], [-7.89, 5.9, 6.929], [-3.828, 1.957, 6.924], [-3.908, 5.907, 6.93], [-11.831, 1.96, 6.971], [-11.873, 5.899, 7.015], [-5.901, 5.929, 8.296], [-5.795, 2.037, 8.294], [-9.844, 1.914, 8.339], [-9.846, 5.865, 8.364], [-1.946, 1.91, 8.532], [-2.064, 5.884, 8.545], [-5.786, 3.997, 9.652], [-5.792, 0.053, 9.624], [-2.162, 3.881, 9.855], [-9.828, 7.835, 9.784], [-9.812, 3.868, 9.755], [-2.122, 7.834, 10.0], [-7.714, 0.663, 10.725], [-4.104, 0.683, 10.97], [-7.689, 3.642, 11.011], [-0.179, 3.551, 11.125], [-4.071, 3.189, 11.412], [-1.053, 6.075, 11.533], [-9.79, 5.737, 11.678], [-5.623, 5.999, 11.686], [-10.174, 1.506, 11.906], [-1.922, 0.632, 12.631], [-7.901, 7.17, 12.872], [-6.804, 2.007, 13.216], [-2.978, 5.771, 13.514], [-7.41, 4.695, 13.302], [-4.547, 0.053, 13.317], [-11.201, 7.484, 13.568], [-4.868, 4.191, 13.592], [-9.498, 3.358, 13.64], [-0.101, 4.741, 13.799], [-1.962, 2.749, 14.058], [-8.844, 0.631, 14.7], [-6.487, 6.803, 15.184], [-4.346, 1.826, 15.289], [-5.982, 4.147, 15.759], [-11.192, 1.893, 15.441], [-0.967, 6.936, 15.867], [-10.1, 6.758, 15.93], [-8.766, 4.156, 16.054], [-7.056, 1.738, 15.952], [-3.705, 7.094, 15.72], [-2.674, 4.378, 15.952], [-1.934, 1.54, 16.187], [-11.596, 4.559, 16.406], [-0.948, 2.893, 18.196], [-6.444, 2.914, 18.331], [-2.984, 0.299, 18.126], [-10.628, 5.782, 18.386], [-8.837, 0.566, 17.739], [-4.774, 5.583, 17.835], [-1.615, 5.668, 18.205], [-7.427, 5.782, 17.627], [-3.81, 2.796, 17.829], [-11.621, 0.492, 17.815], [-10.148, 3.023, 18.026], [-5.651, 0.31, 17.457], [-10.605, 1.768, 20.386], [-4.534, 1.536, 20.678], [-0.913, 7.149, 20.339], [-8.569, 4.33, 20.081], [-6.704, 7.164, 19.821], [-2.948, 4.291, 20.086], [-12.026, 4.245, 20.363], [-5.726, 4.72, 20.348], [-1.743, 1.939, 20.679], [-9.37, 7.192, 20.468], [-7.906, 1.631, 20.603], [-3.642, 6.776, 20.254]]}}, {"contact_face": "(110)", "contact_strains_percent": [6.8, -2.4], "area_angstrom2": 77.2, "formula": "As26Cu24Ga44P25Sc30", "electron_barrier_eV": 0.83, "hole_barrier_eV": 0.98, "interface_energy_J_per_m2": -1.04, "rough_electron_barriers_at_the_semiconductors_upper_and_lower_faces_from_the_field_in_its_middle_eV": [1.05, 0.61], "k_mesh": [6, 2, 1], "largest_force_eV_per_angstrom": 0.087, "relaxation_settled": true, "thickest_mixed_layer_angstrom": 2.5, "contact_atoms": 54, "contact_atoms_over_3.6_angstrom_from_the_semiconductors": 23, "structure_from_the_learned_potential": {"lattice_angstrom": [[3.93, 3.931, 0.0], [-11.791, 7.861, 0.0], [2.809, -0.256, 38.335]], "species": ["Cu", "Cu", "Cu", "Sc", "Sc", "Sc", "Cu", "Cu", "Sc", "Sc", "Ga", "P", "P", "P", "Cu", "P", "P", "Sc", "Sc", "Sc", "Sc", "Sc", "Cu", "Ga", "Ga", "Ga", "As", "As", "As", "As", "As", "Ga", "Ga", "Ga", "Ga", "Ga", "P", "P", "P", "P", "P", "Ga", "Ga", "Ga", "Ga", "Ga", "As", "As", "As", "As", "As", "Ga", "Ga", "Ga", "Ga", "Ga", "P", "P", "P", "P", "P", "Ga", "Ga", "Ga", "Ga", "Ga", "As", "As", "As", "As", "As", "Ga", "Ga", "Ga", "Ga", "Ga", "P", "P", "P", "P", "P", "Ga", "Ga", "Ga", "Ga", "Ga", "As", "As", "As", "As", "As", "Ga", "Ga", "Ga", "Ga", "Ga", "P", "P", "P", "P", "P", "Ga", "Ga", "Ga", "Ga", "Ga", "Sc", "As", "Sc", "Sc", "As", "Sc", "Sc", "As", "As", "As", "As", "Cu", "Cu", "Sc", "Sc", "Sc", "Cu", "Sc", "Sc", "Cu", "Cu", "Cu", "Cu", "Sc", "Sc", "Sc", "Sc", "Sc", "Cu", "Cu", "Cu", "Cu", "Cu", "Sc", "Sc", "Sc", "Sc", "Sc", "Cu", "Cu", "Cu", "Cu", "Cu"], "cartesian_positions_angstrom": [[-7.881, 6.183, -15.705], [-3.383, 6.999, -15.438], [-8.596, 9.822, -15.952], [-6.131, 8.351, -15.476], [-0.661, 5.742, -15.037], [0.639, 2.773, -15.326], [-2.98, 4.204, -15.05], [2.943, 4.488, -15.483], [-5.427, 5.13, -14.969], [-6.136, 11.479, -14.877], [-3.866, 8.792, -13.67], [-7.964, 9.398, -13.858], [0.482, 4.281, -13.132], [0.082, 0.883, -13.361], [-7.726, 7.193, -13.241], [-4.427, 3.662, -13.002], [-5.398, 7.112, -13.222], [-2.949, 6.211, -12.767], [1.997, 2.359, -12.203], [-1.84, 2.561, -13.183], [-6.078, 9.353, -11.967], [-6.057, 5.367, -11.506], [-11.084, 7.894, -11.236], [-8.574, 7.71, -11.037], [-0.579, 3.998, -10.993], [-3.211, 3.836, -10.917], [-3.824, 6.05, -9.961], [-7.888, 9.888, -9.913], [0.055, 1.9, -9.841], [-7.995, 5.67, -9.723], [0.007, 5.884, -9.618], [-5.908, 5.908, -8.368], [1.944, 2.018, -8.321], [-5.975, 9.816, -8.251], [-2.007, 5.938, -8.243], [-1.879, 1.904, -8.286], [-9.83, 7.887, -6.99], [-5.897, 3.975, -6.965], [-5.918, 7.835, -6.976], [1.993, 3.917, -6.934], [-1.966, 3.92, -6.982], [-7.861, 7.862, -5.61], [-3.93, 3.931, -5.61], [-3.93, 7.862, -5.61], [0.0, 0.0, -5.61], [0.0, 3.931, -5.61], [-7.861, 9.827, -4.171], [-3.93, 5.896, -4.171], [-7.861, 5.896, -4.171], [0.0, 1.965, -4.171], [0.0, 5.896, -4.171], [-9.826, 9.827, -2.731], [-5.896, 5.896, -2.731], [-5.896, 9.827, -2.731], [-1.965, 1.965, -2.731], [-1.965, 5.896, -2.731], [-9.826, 7.862, -1.39], [-5.896, 3.931, -1.39], [-5.896, 7.862, -1.39], [1.965, 3.931, -1.39], [-1.965, 3.931, -1.39], [-7.861, 7.862, -0.048], [-3.93, 3.931, -0.048], [-3.93, 7.862, -0.048], [0.0, 0.0, -0.048], [0.0, 3.931, -0.048], [-7.861, 9.827, 1.39], [-3.93, 5.896, 1.39], [-7.861, 5.896, 1.39], [0.0, 1.965, 1.39], [0.0, 5.896, 1.39], [-9.826, 9.827, 2.83], [-5.896, 5.896, 2.83], [-5.896, 9.827, 2.83], [-1.965, 1.965, 2.83], [-1.965, 5.896, 2.83], [-9.826, 7.862, 4.172], [-5.896, 3.931, 4.172], [-5.896, 7.862, 4.172], [1.965, 3.931, 4.172], [-1.965, 3.931, 4.172], [-7.861, 7.862, 5.513], [-3.93, 3.931, 5.513], [-3.93, 7.862, 5.513], [0.0, 0.0, 5.513], [0.0, 3.931, 5.513], [-7.847, 9.824, 6.996], [-3.882, 5.888, 6.938], [-7.887, 5.911, 6.929], [-0.049, 1.966, 7.003], [0.029, 5.888, 6.92], [-5.897, 5.936, 8.272], [1.947, 2.013, 8.404], [-1.886, 5.769, 8.354], [-5.854, 9.845, 8.445], [-2.049, 1.965, 8.482], [-5.816, 3.912, 9.495], [-9.915, 7.904, 9.816], [1.796, 3.929, 9.802], [-5.807, 7.81, 9.713], [-2.008, 3.953, 9.928], [-3.626, 7.357, 10.894], [-4.15, 4.423, 10.998], [-0.049, 3.034, 11.088], [-7.845, 8.426, 11.008], [-0.362, 0.553, 11.277], [-6.256, 10.764, 12.27], [-7.735, 5.896, 12.29], [-5.691, 7.634, 12.574], [-2.256, 5.023, 12.79], [-0.069, 3.57, 13.616], [-2.384, 8.459, 13.996], [-9.019, 11.216, 14.012], [-0.23, 6.951, 13.325], [-10.071, 8.552, 14.217], [-6.898, 9.212, 14.405], [-4.055, 6.373, 14.321], [-2.023, 2.435, 14.422], [-8.116, 6.912, 14.649], [0.365, 2.12, 15.992], [-5.384, 7.81, 16.064], [-0.206, 5.238, 15.848], [-8.639, 9.125, 16.145], [-6.518, 10.884, 16.525], [-4.297, 4.504, 16.232], [-2.707, 6.813, 16.436], [-7.057, 5.518, 16.475], [2.357, 4.209, 16.576], [-2.071, 3.087, 16.722], [-1.844, 1.807, 18.89], [-2.302, 4.97, 18.593], [-2.925, 8.1, 18.703], [-7.686, 7.445, 18.268], [-9.116, 10.322, 18.585], [-11.325, 8.702, 18.483], [0.186, 3.708, 18.312], [-0.335, 6.754, 18.298], [-4.96, 6.239, 18.25], [-5.355, 9.134, 18.405], [-0.132, 5.17, 20.895], [-4.587, 4.371, 20.655], [-5.534, 7.563, 20.569], [-6.336, 10.936, 20.27], [0.679, 2.174, 21.153], [2.759, 4.09, 20.859], [-2.068, 3.324, 21.209], [-2.681, 6.283, 21.0], [-7.733, 5.942, 20.734], [-8.097, 8.646, 20.935]]}, "structure_relaxed_in_r2scan": {"lattice_angstrom": [[3.93, 3.931, 0.0], [-11.791, 7.861, 0.0], [2.812, -0.248, 38.317]], "species": ["Cu", "Cu", "Cu", "Sc", "Sc", "Sc", "Cu", "Cu", "Sc", "Sc", "Ga", "P", "P", "P", "Cu", "P", "P", "Sc", "Sc", "Sc", "Sc", "Sc", "Cu", "Ga", "Ga", "Ga", "As", "As", "As", "As", "As", "Ga", "Ga", "Ga", "Ga", "Ga", "P", "P", "P", "P", "P", "Ga", "Ga", "Ga", "Ga", "Ga", "As", "As", "As", "As", "As", "Ga", "Ga", "Ga", "Ga", "Ga", "P", "P", "P", "P", "P", "Ga", "Ga", "Ga", "Ga", "Ga", "As", "As", "As", "As", "As", "Ga", "Ga", "Ga", "Ga", "Ga", "P", "P", "P", "P", "P", "Ga", "Ga", "Ga", "Ga", "Ga", "As", "As", "As", "As", "As", "Ga", "Ga", "Ga", "Ga", "Ga", "P", "P", "P", "P", "P", "Ga", "Ga", "Ga", "Ga", "Ga", "Sc", "As", "Sc", "Sc", "As", "Sc", "Sc", "As", "As", "As", "As", "Cu", "Cu", "Sc", "Sc", "Sc", "Cu", "Sc", "Sc", "Cu", "Cu", "Cu", "Cu", "Sc", "Sc", "Sc", "Sc", "Sc", "Cu", "Cu", "Cu", "Cu", "Cu", "Sc", "Sc", "Sc", "Sc", "Sc", "Cu", "Cu", "Cu", "Cu", "Cu"], "cartesian_positions_angstrom": [[-7.897, 6.158, -15.722], [-3.374, 6.994, -15.453], [-8.624, 9.821, -15.854], [-6.146, 8.336, -15.488], [-0.635, 5.753, -15.087], [0.534, 2.756, -15.328], [-2.946, 4.22, -15.085], [2.821, 4.492, -15.433], [-5.41, 5.119, -14.989], [-6.138, 11.49, -14.846], [-3.852, 8.796, -13.688], [-7.862, 9.366, -13.792], [0.459, 4.305, -13.166], [0.054, 0.905, -13.342], [-7.636, 7.175, -13.19], [-4.455, 3.656, -12.977], [-5.323, 7.095, -13.242], [-2.914, 6.182, -12.788], [2.074, 2.458, -12.32], [-1.885, 2.593, -13.19], [-6.022, 9.298, -11.912], [-6.058, 5.386, -11.508], [-11.071, 7.911, -11.247], [-8.562, 7.728, -11.023], [-0.59, 3.999, -11.006], [-3.251, 3.843, -10.891], [-3.835, 6.082, -9.942], [-7.89, 9.916, -9.897], [0.035, 1.894, -9.837], [-7.973, 5.692, -9.691], [0.019, 5.864, -9.6], [-5.884, 5.905, -8.359], [1.936, 2.019, -8.339], [-5.98, 9.811, -8.255], [-1.996, 5.94, -8.249], [-1.872, 1.903, -8.271], [-9.831, 7.886, -6.978], [-5.897, 3.974, -6.95], [-5.914, 7.834, -6.96], [1.989, 3.914, -6.919], [-1.969, 3.924, -6.966], [-7.861, 7.862, -5.61], [-3.93, 3.931, -5.61], [-3.93, 7.862, -5.61], [0.0, 0.0, -5.61], [0.0, 3.931, -5.61], [-7.861, 9.827, -4.171], [-3.93, 5.896, -4.171], [-7.861, 5.896, -4.171], [0.0, 1.965, -4.171], [0.0, 5.896, -4.171], [-9.826, 9.827, -2.731], [-5.896, 5.896, -2.731], [-5.896, 9.827, -2.731], [-1.965, 1.965, -2.731], [-1.965, 5.896, -2.731], [-9.826, 7.862, -1.39], [-5.896, 3.931, -1.39], [-5.896, 7.862, -1.39], [1.965, 3.931, -1.39], [-1.965, 3.931, -1.39], [-7.861, 7.862, -0.048], [-3.93, 3.931, -0.048], [-3.93, 7.862, -0.048], [0.0, 0.0, -0.048], [0.0, 3.931, -0.048], [-7.861, 9.827, 1.39], [-3.93, 5.896, 1.39], [-7.861, 5.896, 1.39], [0.0, 1.965, 1.39], [0.0, 5.896, 1.39], [-9.826, 9.827, 2.83], [-5.896, 5.896, 2.83], [-5.896, 9.827, 2.83], [-1.965, 1.965, 2.83], [-1.965, 5.896, 2.83], [-9.826, 7.862, 4.172], [-5.896, 3.931, 4.172], [-5.896, 7.862, 4.172], [1.965, 3.931, 4.172], [-1.965, 3.931, 4.172], [-7.861, 7.862, 5.513], [-3.93, 3.931, 5.513], [-3.93, 7.862, 5.513], [0.0, 0.0, 5.513], [0.0, 3.931, 5.513], [-7.836, 9.82, 6.986], [-3.88, 5.886, 6.943], [-7.869, 5.906, 6.933], [-0.047, 1.962, 6.984], [0.017, 5.89, 6.904], [-5.881, 5.924, 8.311], [1.95, 1.995, 8.395], [-1.882, 5.778, 8.377], [-5.842, 9.834, 8.462], [-2.056, 1.952, 8.453], [-5.784, 3.906, 9.546], [-9.903, 7.9, 9.795], [1.796, 3.92, 9.763], [-5.761, 7.801, 9.731], [-1.98, 3.905, 9.871], [-3.604, 7.33, 10.95], [-4.061, 4.445, 11.003], [-0.043, 3.042, 11.078], [-7.846, 8.43, 10.982], [-0.375, 0.535, 11.232], [-6.275, 10.802, 12.293], [-7.777, 5.943, 12.276], [-5.731, 7.672, 12.58], [-2.259, 5.043, 12.962], [-0.039, 3.576, 13.604], [-2.401, 8.461, 13.906], [-9.031, 11.262, 14.026], [-0.194, 6.949, 13.369], [-10.092, 8.582, 14.227], [-6.926, 9.274, 14.4], [-4.137, 6.389, 14.295], [-1.983, 2.408, 14.4], [-8.111, 6.967, 14.667], [0.368, 2.103, 16.035], [-5.406, 7.858, 16.058], [-0.124, 5.225, 15.938], [-8.647, 9.128, 16.149], [-6.527, 10.898, 16.546], [-4.393, 4.517, 16.238], [-2.727, 6.784, 16.374], [-7.065, 5.546, 16.422], [2.41, 4.147, 16.609], [-2.07, 3.2, 16.669], [-1.814, 1.851, 18.818], [-2.385, 5.03, 18.548], [-2.956, 8.159, 18.636], [-7.711, 7.431, 18.262], [-9.096, 10.308, 18.59], [-11.317, 8.684, 18.532], [0.214, 3.735, 18.287], [-0.33, 6.713, 18.25], [-5.011, 6.305, 18.198], [-5.4, 9.15, 18.404], [-0.152, 5.161, 20.82], [-4.615, 4.35, 20.63], [-5.545, 7.572, 20.566], [-6.368, 10.878, 20.318], [0.707, 2.154, 21.13], [2.778, 4.089, 20.806], [-2.105, 3.354, 21.172], [-2.676, 6.24, 21.025], [-7.768, 5.975, 20.782], [-8.147, 8.612, 20.98]]}}, {"contact_face": "(110)", "contact_strains_percent": [5.2, -0.8], "area_angstrom2": 92.7, "formula": "As30Cu32Ga54P31Sc38", "electron_barrier_eV": 0.71, "hole_barrier_eV": 1.09, "interface_energy_J_per_m2": -0.87, "rough_electron_barriers_at_the_semiconductors_upper_and_lower_faces_from_the_field_in_its_middle_eV": [0.63, 0.79], "k_mesh": [6, 2, 1], "largest_force_eV_per_angstrom": 0.183, "relaxation_settled": true, "thickest_mixed_layer_angstrom": 4.3, "contact_atoms": 70, "contact_atoms_over_3.6_angstrom_from_the_semiconductors": 28, "structure_from_the_learned_potential": {"lattice_angstrom": [[3.93, 3.931, 0.0], [-11.791, 11.792, 0.0], [4.214, -6.135, 39.191]], "species": ["Cu", "Sc", "Cu", "Cu", "Cu", "Sc", "Cu", "Sc", "Sc", "Cu", "Sc", "Sc", "Cu", "Cu", "P", "P", "P", "P", "Cu", "Sc", "Sc", "Sc", "Sc", "P", "Ga", "Sc", "P", "Sc", "Ga", "Ga", "Ga", "Ga", "Sc", "Ga", "As", "As", "As", "As", "As", "As", "Ga", "Ga", "Ga", "Ga", "Ga", "Ga", "P", "P", "P", "P", "P", "P", "Ga", "Ga", "Ga", "Ga", "Ga", "Ga", "As", "As", "As", "As", "As", "As", "Ga", "Ga", "Ga", "Ga", "Ga", "Ga", "P", "P", "P", "P", "P", "P", "Ga", "Ga", "Ga", "Ga", "Ga", "Ga", "As", "As", "As", "As", "As", "As", "Ga", "Ga", "Ga", "Ga", "Ga", "Ga", "P", "P", "P", "P", "P", "P", "Ga", "Ga", "Ga", "Ga", "Ga", "Ga", "As", "As", "As", "As", "As", "As", "Ga", "Ga", "Ga", "Ga", "Ga", "Ga", "P", "P", "P", "P", "P", "P", "Ga", "Ga", "Ga", "Ga", "Ga", "Ga", "Sc", "Sc", "Sc", "Sc", "As", "Cu", "As", "As", "Sc", "Sc", "As", "Sc", "As", "Cu", "Cu", "Cu", "As", "Cu", "Sc", "P", "Sc", "Sc", "Sc", "Sc", "Cu", "Cu", "Cu", "Cu", "Cu", "Cu", "Sc", "Sc", "Sc", "Sc", "Sc", "Sc", "Sc", "Cu", "Cu", "Cu", "Cu", "Cu", "Cu", "Sc", "Sc", "Sc", "Sc", "Sc", "Sc", "Cu", "Cu", "Cu", "Cu", "Cu", "Cu"], "cartesian_positions_angstrom": [[-3.041, 4.91, -16.206], [-9.904, 13.198, -16.371], [-8.904, 10.659, -16.225], [0.571, 3.715, -15.904], [-5.365, 10.335, -15.847], [-4.222, 7.561, -15.877], [-8.026, 15.39, -16.059], [-6.893, 12.739, -15.958], [-1.682, 2.064, -16.039], [-2.326, 9.549, -15.536], [-0.952, 6.766, -15.698], [-7.402, 8.305, -15.625], [-1.501, 4.329, -14.405], [-7.274, 10.748, -14.254], [0.281, 1.445, -14.366], [0.663, 5.278, -14.164], [-2.464, 7.776, -13.749], [-5.916, 7.301, -13.718], [-5.398, 12.362, -13.722], [-4.104, 5.521, -13.517], [-9.986, 11.22, -13.616], [2.31, 3.13, -13.626], [-4.34, 9.712, -13.238], [-7.675, 12.883, -13.222], [-7.295, 9.066, -12.548], [-0.835, 6.144, -12.312], [-2.469, 4.073, -12.263], [-1.137, 1.957, -12.302], [0.896, 3.788, -11.252], [-2.837, 7.911, -11.171], [-11.564, 11.575, -11.192], [-8.902, 11.877, -11.108], [-5.967, 11.727, -11.128], [-0.289, 8.054, -10.537], [-3.948, 9.961, -10.164], [-7.896, 9.738, -10.032], [0.039, 1.925, -9.735], [0.03, 5.755, -9.655], [-7.832, 13.637, -9.681], [-3.935, 6.236, -9.611], [-5.861, 9.717, -8.489], [-2.11, 9.954, -8.376], [-1.913, 1.985, -8.257], [-9.725, 9.763, -8.26], [-9.803, 13.731, -8.238], [-1.981, 5.885, -8.2], [-5.869, 11.689, -7.024], [-9.82, 11.746, -6.954], [-1.966, 7.94, -6.998], [-5.932, 7.899, -6.974], [1.979, 3.926, -6.95], [-1.969, 3.922, -6.917], [-7.861, 7.862, -5.61], [-7.861, 11.792, -5.61], [-3.93, 3.931, -5.61], [-3.93, 7.862, -5.61], [0.0, 0.0, -5.61], [0.0, 3.931, -5.61], [-7.861, 9.827, -4.171], [-7.861, 13.758, -4.171], [-3.93, 5.896, -4.171], [-3.93, 9.827, -4.171], [0.0, 1.965, -4.171], [0.0, 5.896, -4.171], [-5.896, 13.758, -2.731], [-9.826, 13.758, -2.731], [-1.965, 9.827, -2.731], [-5.896, 9.827, -2.731], [1.965, 5.896, -2.731], [-1.965, 5.896, -2.731], [-5.896, 11.792, -1.39], [-9.826, 11.792, -1.39], [-1.965, 7.862, -1.39], [-5.896, 7.862, -1.39], [1.965, 3.931, -1.39], [-1.965, 3.931, -1.39], [-7.861, 7.862, -0.048], [-7.861, 11.792, -0.048], [-3.93, 3.931, -0.048], [-3.93, 7.862, -0.048], [0.0, 0.0, -0.048], [0.0, 3.931, -0.048], [-7.861, 9.827, 1.39], [-7.861, 13.758, 1.39], [-3.93, 5.896, 1.39], [-3.93, 9.827, 1.39], [0.0, 1.965, 1.39], [0.0, 5.896, 1.39], [-5.896, 13.758, 2.83], [-9.826, 13.758, 2.83], [-1.965, 9.827, 2.83], [-5.896, 9.827, 2.83], [1.965, 5.896, 2.83], [-1.965, 5.896, 2.83], [-5.896, 11.792, 4.172], [-9.826, 11.792, 4.172], [-1.965, 7.862, 4.172], [-5.896, 7.862, 4.172], [1.965, 3.931, 4.172], [-1.965, 3.931, 4.172], [-7.861, 7.862, 5.513], [-7.861, 11.792, 5.513], [-3.93, 3.931, 5.513], [-3.93, 7.862, 5.513], [0.0, 0.0, 5.513], [0.0, 3.931, 5.513], [-7.934, 9.836, 6.903], [-7.875, 13.749, 6.954], [-3.889, 5.907, 6.958], [-3.921, 9.82, 6.979], [0.016, 1.94, 6.97], [0.02, 5.907, 7.007], [-5.992, 9.835, 8.276], [-5.827, 5.866, 8.389], [-9.86, 9.803, 8.379], [-9.812, 13.645, 8.397], [-1.909, 2.006, 8.432], [-1.963, 5.914, 8.453], [-6.047, 7.904, 9.644], [-5.987, 11.74, 9.731], [1.936, 3.841, 9.788], [-1.85, 7.894, 9.855], [-9.82, 11.692, 9.847], [-1.846, 3.978, 9.807], [-4.017, 8.421, 10.649], [-4.001, 11.156, 11.086], [0.056, 4.72, 11.101], [-0.104, 0.617, 11.1], [0.362, 7.42, 11.402], [-7.864, 11.539, 11.37], [-5.796, 13.433, 11.789], [2.009, 2.103, 11.793], [-6.05, 9.357, 12.402], [-2.052, 8.725, 12.639], [-4.357, 6.948, 12.715], [-4.642, 11.519, 13.36], [-7.522, 14.882, 13.329], [-0.234, 3.469, 13.383], [-2.541, 5.309, 13.832], [1.351, 5.747, 13.72], [-0.663, 7.313, 14.477], [-8.531, 12.1, 14.199], [-7.683, 9.473, 14.548], [-6.088, 7.38, 14.516], [2.091, 3.093, 14.459], [-6.146, 13.145, 14.644], [-3.816, 9.49, 14.476], [0.33, 1.284, 14.604], [-5.654, 10.536, 15.996], [-3.379, 6.206, 16.231], [-1.991, 8.89, 16.344], [-7.864, 14.913, 16.331], [0.276, 3.455, 16.323], [-2.872, 3.71, 16.614], [-4.677, 8.005, 16.474], [-1.59, 1.287, 16.453], [-7.176, 7.995, 16.692], [-9.849, 13.021, 16.591], [-1.024, 5.945, 16.519], [-7.182, 12.465, 16.819], [-8.856, 10.211, 16.895], [0.695, 5.594, 18.789], [0.055, 1.365, 18.854], [-2.51, 6.385, 18.671], [-5.269, 11.907, 18.927], [-5.826, 7.198, 18.778], [-8.586, 12.504, 18.937], [-1.335, 3.756, 18.846], [2.136, 3.238, 18.495], [-4.396, 4.301, 18.876], [-6.884, 9.751, 18.6], [-4.134, 9.462, 18.454], [-10.635, 10.52, 19.017], [0.371, 3.683, 21.201], [-8.459, 14.782, 21.134], [-2.823, 4.138, 21.049], [-5.5, 9.467, 20.907], [-2.412, 8.678, 20.762], [-8.669, 10.199, 21.089], [-1.604, 1.72, 21.088], [-10.201, 12.52, 21.173], [-0.929, 6.219, 21.126], [-7.532, 7.515, 21.011], [-4.119, 6.441, 20.794], [-6.969, 12.492, 21.126]]}, "structure_relaxed_in_r2scan": {"lattice_angstrom": [[3.93, 3.931, 0.0], [-11.791, 11.792, 0.0], [4.08, -6.204, 39.184]], "species": ["Cu", "Sc", "Cu", "Cu", "Cu", "Sc", "Cu", "Sc", "Sc", "Cu", "Sc", "Sc", "Cu", "Cu", "P", "P", "P", "P", "Cu", "Sc", "Sc", "Sc", "Sc", "P", "Ga", "Sc", "P", "Sc", "Ga", "Ga", "Ga", "Ga", "Sc", "Ga", "As", "As", "As", "As", "As", "As", "Ga", "Ga", "Ga", "Ga", "Ga", "Ga", "P", "P", "P", "P", "P", "P", "Ga", "Ga", "Ga", "Ga", "Ga", "Ga", "As", "As", "As", "As", "As", "As", "Ga", "Ga", "Ga", "Ga", "Ga", "Ga", "P", "P", "P", "P", "P", "P", "Ga", "Ga", "Ga", "Ga", "Ga", "Ga", "As", "As", "As", "As", "As", "As", "Ga", "Ga", "Ga", "Ga", "Ga", "Ga", "P", "P", "P", "P", "P", "P", "Ga", "Ga", "Ga", "Ga", "Ga", "Ga", "As", "As", "As", "As", "As", "As", "Ga", "Ga", "Ga", "Ga", "Ga", "Ga", "P", "P", "P", "P", "P", "P", "Ga", "Ga", "Ga", "Ga", "Ga", "Ga", "Sc", "Sc", "Sc", "Sc", "As", "Cu", "As", "As", "Sc", "Sc", "As", "Sc", "As", "Cu", "Cu", "Cu", "As", "Cu", "Sc", "P", "Sc", "Sc", "Sc", "Sc", "Cu", "Cu", "Cu", "Cu", "Cu", "Cu", "Sc", "Sc", "Sc", "Sc", "Sc", "Sc", "Sc", "Cu", "Cu", "Cu", "Cu", "Cu", "Cu", "Sc", "Sc", "Sc", "Sc", "Sc", "Sc", "Cu", "Cu", "Cu", "Cu", "Cu", "Cu"], "cartesian_positions_angstrom": [[-2.929, 4.942, -16.22], [-9.668, 13.316, -16.256], [-8.794, 10.748, -16.245], [0.582, 3.721, -15.909], [-5.298, 10.413, -15.874], [-4.131, 7.597, -15.904], [-7.793, 15.475, -15.995], [-6.658, 12.77, -16.113], [-1.673, 2.082, -16.097], [-2.3, 9.646, -15.498], [-0.906, 6.848, -15.637], [-7.337, 8.38, -15.717], [-1.456, 4.321, -14.392], [-7.217, 10.87, -14.187], [0.307, 1.586, -14.426], [0.678, 5.34, -14.197], [-2.432, 7.904, -13.742], [-5.854, 7.427, -13.786], [-5.396, 12.483, -13.667], [-4.072, 5.614, -13.461], [-9.95, 11.368, -13.617], [2.203, 3.276, -13.522], [-4.363, 9.777, -13.27], [-7.787, 13.2, -13.787], [-7.32, 9.125, -12.448], [-0.811, 6.13, -12.294], [-2.465, 4.099, -12.231], [-1.061, 2.048, -12.342], [0.788, 3.898, -11.156], [-2.866, 7.843, -11.205], [-11.632, 11.598, -11.202], [-8.885, 11.549, -11.104], [-5.978, 11.635, -11.073], [-0.344, 8.089, -10.589], [-3.952, 9.916, -10.142], [-7.933, 9.581, -9.852], [0.046, 1.914, -9.719], [0.028, 5.804, -9.606], [-7.826, 13.537, -9.784], [-3.958, 6.223, -9.57], [-5.869, 9.708, -8.446], [-2.12, 9.925, -8.359], [-1.891, 1.97, -8.244], [-9.81, 9.773, -8.25], [-9.774, 13.696, -8.286], [-1.987, 5.878, -8.198], [-5.886, 11.694, -6.991], [-9.831, 11.754, -6.932], [-1.975, 7.922, -6.969], [-5.923, 7.877, -6.941], [1.982, 3.896, -6.954], [-1.968, 3.916, -6.9], [-7.861, 7.862, -5.61], [-7.861, 11.792, -5.61], [-3.93, 3.931, -5.61], [-3.93, 7.862, -5.61], [0.0, 0.0, -5.61], [0.0, 3.931, -5.61], [-7.861, 9.827, -4.171], [-7.861, 13.758, -4.171], [-3.93, 5.896, -4.171], [-3.93, 9.827, -4.171], [0.0, 1.965, -4.171], [0.0, 5.896, -4.171], [-5.896, 13.758, -2.731], [-9.826, 13.758, -2.731], [-1.965, 9.827, -2.731], [-5.896, 9.827, -2.731], [1.965, 5.896, -2.731], [-1.965, 5.896, -2.731], [-5.896, 11.792, -1.39], [-9.826, 11.792, -1.39], [-1.965, 7.862, -1.39], [-5.896, 7.862, -1.39], [1.965, 3.931, -1.39], [-1.965, 3.931, -1.39], [-7.861, 7.862, -0.048], [-7.861, 11.792, -0.048], [-3.93, 3.931, -0.048], [-3.93, 7.862, -0.048], [0.0, 0.0, -0.048], [0.0, 3.931, -0.048], [-7.861, 9.827, 1.39], [-7.861, 13.758, 1.39], [-3.93, 5.896, 1.39], [-3.93, 9.827, 1.39], [0.0, 1.965, 1.39], [0.0, 5.896, 1.39], [-5.896, 13.758, 2.83], [-9.826, 13.758, 2.83], [-1.965, 9.827, 2.83], [-5.896, 9.827, 2.83], [1.965, 5.896, 2.83], [-1.965, 5.896, 2.83], [-5.896, 11.792, 4.172], [-9.826, 11.792, 4.172], [-1.965, 7.862, 4.172], [-5.896, 7.862, 4.172], [1.965, 3.931, 4.172], [-1.965, 3.931, 4.172], [-7.861, 7.862, 5.513], [-7.861, 11.792, 5.513], [-3.93, 3.931, 5.513], [-3.93, 7.862, 5.513], [0.0, 0.0, 5.513], [0.0, 3.931, 5.513], [-7.935, 9.831, 6.901], [-7.885, 13.748, 6.954], [-3.895, 5.906, 6.937], [-3.931, 9.819, 6.973], [0.011, 1.942, 6.96], [0.013, 5.902, 6.998], [-5.998, 9.813, 8.295], [-5.831, 5.856, 8.381], [-9.859, 9.776, 8.382], [-9.827, 13.661, 8.41], [-1.916, 1.998, 8.438], [-1.976, 5.902, 8.446], [-6.049, 7.878, 9.633], [-5.989, 11.721, 9.727], [1.931, 3.842, 9.796], [-1.851, 7.886, 9.822], [-9.815, 11.684, 9.811], [-1.884, 3.966, 9.796], [-4.02, 8.398, 10.653], [-3.984, 11.171, 11.059], [0.021, 4.703, 11.074], [-0.095, 0.579, 11.069], [0.268, 7.377, 11.33], [-7.881, 11.559, 11.334], [-5.837, 13.469, 11.75], [1.956, 2.1, 11.859], [-6.011, 9.419, 12.476], [-2.042, 8.804, 12.632], [-4.304, 6.966, 12.709], [-4.58, 11.591, 13.337], [-7.456, 14.938, 13.308], [-0.192, 3.532, 13.36], [-2.424, 5.344, 13.76], [1.418, 5.808, 13.752], [-0.575, 7.409, 14.433], [-8.457, 12.078, 14.201], [-7.634, 9.481, 14.588], [-6.048, 7.38, 14.442], [2.144, 3.175, 14.46], [-6.106, 13.216, 14.59], [-3.798, 9.524, 14.453], [0.417, 1.333, 14.546], [-5.597, 10.563, 16.012], [-3.243, 6.23, 16.092], [-1.912, 8.978, 16.282], [-7.816, 14.961, 16.337], [0.301, 3.471, 16.316], [-2.829, 3.771, 16.604], [-4.618, 7.936, 16.43], [-1.578, 1.291, 16.378], [-7.102, 7.985, 16.652], [-9.814, 13.068, 16.534], [-0.95, 5.984, 16.429], [-7.19, 12.477, 16.751], [-8.839, 10.182, 16.888], [0.714, 5.615, 18.728], [0.049, 1.409, 18.852], [-2.561, 6.452, 18.58], [-5.316, 11.892, 18.96], [-5.888, 7.208, 18.786], [-8.603, 12.515, 18.885], [-1.354, 3.822, 18.906], [2.183, 3.272, 18.396], [-4.423, 4.331, 18.85], [-6.876, 9.717, 18.596], [-4.147, 9.4, 18.421], [-10.662, 10.532, 19.027], [0.306, 3.692, 21.183], [-8.484, 14.798, 21.104], [-2.889, 4.177, 20.984], [-5.475, 9.439, 20.919], [-2.4, 8.754, 20.76], [-8.71, 10.198, 21.075], [-1.69, 1.754, 21.056], [-10.192, 12.47, 21.163], [-0.912, 6.203, 21.009], [-7.487, 7.562, 21.076], [-4.152, 6.529, 20.759], [-7.069, 12.531, 21.118]]}}, {"contact_face": "(111)", "contact_strains_percent": [3.0, -0.8], "area_angstrom2": 92.7, "formula": "As30Cu30Ga55P30Sc36", "electron_barrier_eV": 0.62, "hole_barrier_eV": 1.19, "interface_energy_J_per_m2": -0.74, "rough_electron_barriers_at_the_semiconductors_upper_and_lower_faces_from_the_field_in_its_middle_eV": [0.55, 0.68], "k_mesh": [4, 2, 1], "largest_force_eV_per_angstrom": 0.116, "relaxation_settled": true, "thickest_mixed_layer_angstrom": 3.6, "contact_atoms": 66, "contact_atoms_over_3.6_angstrom_from_the_semiconductors": 25, "structure_from_the_learned_potential": {"lattice_angstrom": [[0.0, 7.861, 0.0], [-11.791, -3.931, 0.0], [2.529, 1.569, 38.407]], "species": ["Cu", "Cu", "Cu", "Cu", "Cu", "Cu", "Cu", "Sc", "Sc", "Sc", "P", "P", "Ga", "P", "P", "Cu", "Cu", "Cu", "Sc", "Sc", "Sc", "P", "Sc", "P", "Ga", "Sc", "Ga", "Ga", "Ga", "Sc", "Sc", "Ga", "Ga", "As", "As", "As", "As", "As", "As", "Ga", "Ga", "Ga", "Ga", "Ga", "Ga", "P", "P", "P", "P", "P", "P", "Ga", "Ga", "Ga", "Ga", "Ga", "Ga", "As", "As", "As", "As", "As", "As", "Ga", "Ga", "Ga", "Ga", "Ga", "Ga", "P", "P", "P", "P", "P", "P", "Ga", "Ga", "Ga", "Ga", "Ga", "Ga", "As", "As", "As", "As", "As", "As", "Ga", "Ga", "Ga", "Ga", "Ga", "Ga", "P", "P", "P", "P", "P", "P", "Ga", "Ga", "Ga", "Ga", "Ga", "Ga", "As", "As", "As", "As", "As", "As", "Ga", "Ga", "Ga", "Ga", "Ga", "Ga", "P", "P", "P", "P", "P", "P", "Ga", "Ga", "Ga", "Ga", "Ga", "Sc", "Sc", "Ga", "As", "As", "As", "As", "As", "Sc", "Sc", "Sc", "Sc", "As", "Cu", "Cu", "Cu", "Cu", "Cu", "Sc", "Sc", "Sc", "Sc", "Sc", "Cu", "Cu", "Cu", "Cu", "Cu", "Sc", "Sc", "Sc", "Sc", "Sc", "Cu", "Cu", "Cu", "Cu", "Cu", "Sc", "Sc", "Sc", "Sc", "Sc", "Cu", "Cu", "Cu", "Cu", "Cu", "Sc", "Sc", "Sc", "Sc", "Sc"], "cartesian_positions_angstrom": [[-8.039, -1.612, -16.855], [-2.882, 5.89, -16.367], [-10.414, 2.296, -16.063], [-1.073, 2.234, -16.341], [-5.721, 2.332, -15.966], [-5.845, -0.258, -15.614], [-0.82, 7.604, -15.636], [-8.311, 4.164, -15.191], [-10.308, -0.306, -15.146], [-3.126, 3.597, -14.876], [-4.677, 5.728, -14.752], [-2.438, 1.197, -14.591], [-0.791, 5.198, -14.835], [-7.829, -1.024, -14.673], [-10.76, -2.849, -14.596], [-5.553, 3.684, -13.732], [-11.066, 2.893, -13.599], [-4.7, 1.242, -13.754], [-7.582, 1.364, -13.78], [-2.684, 6.767, -13.583], [-0.762, 1.571, -12.711], [-7.617, 3.864, -12.729], [-5.973, -1.416, -12.67], [-9.849, 0.778, -12.472], [-1.584, 4.393, -12.581], [-9.181, -1.826, -12.568], [-0.823, 6.819, -11.674], [-3.878, 4.077, -11.759], [-3.676, 0.141, -11.379], [-5.962, 2.28, -11.384], [-9.568, 3.085, -11.168], [-7.792, 0.167, -11.094], [-11.601, -0.092, -11.032], [-11.624, -2.325, -9.97], [-7.981, -2.122, -9.948], [-3.803, 2.11, -9.852], [-4.002, 5.917, -9.959], [0.036, 5.781, -9.599], [-7.829, 2.021, -9.469], [-9.798, -1.913, -8.354], [-1.813, 1.94, -8.392], [-5.938, -1.992, -8.448], [-2.076, 5.87, -8.343], [-5.734, 1.958, -8.19], [-9.824, 2.005, -8.071], [-9.844, -0.029, -6.93], [-9.82, 4.026, -6.914], [-5.889, -0.065, -6.993], [-5.888, 3.971, -6.972], [-1.974, -0.012, -7.012], [-1.96, 3.897, -7.005], [-7.861, 0.0, -5.61], [-7.861, 3.931, -5.61], [-3.93, 0.0, -5.61], [-3.93, 3.931, -5.61], [0.0, 0.0, -5.61], [0.0, 3.931, -5.61], [-7.861, 1.965, -4.171], [-7.861, -1.965, -4.171], [-3.93, 1.965, -4.171], [-3.93, 5.896, -4.171], [-11.791, -1.965, -4.171], [-11.791, 1.965, -4.171], [-9.826, 1.965, -2.731], [-9.826, -1.965, -2.731], [-5.896, 1.965, -2.731], [-5.896, 5.896, -2.731], [-1.965, 1.965, -2.731], [-1.965, 5.896, -2.731], [-9.826, 0.0, -1.39], [-9.826, 3.931, -1.39], [-5.896, 0.0, -1.39], [-5.896, 3.931, -1.39], [-1.965, 0.0, -1.39], [-1.965, 3.931, -1.39], [-7.861, 0.0, -0.048], [-7.861, 3.931, -0.048], [-3.93, 0.0, -0.048], [-3.93, 3.931, -0.048], [0.0, 0.0, -0.048], [0.0, 3.931, -0.048], [-7.861, 1.965, 1.39], [-7.861, -1.965, 1.39], [-3.93, 1.965, 1.39], [-3.93, 5.896, 1.39], [-11.791, -1.965, 1.39], [-11.791, 1.965, 1.39], [-9.826, 1.965, 2.83], [-9.826, -1.965, 2.83], [-5.896, 1.965, 2.83], [-5.896, 5.896, 2.83], [-1.965, 1.965, 2.83], [-1.965, 5.896, 2.83], [-9.826, 0.0, 4.172], [-9.826, 3.931, 4.172], [-5.896, 0.0, 4.172], [-5.896, 3.931, 4.172], [-1.965, 0.0, 4.172], [-1.965, 3.931, 4.172], [-7.861, 0.0, 5.513], [-7.861, 3.931, 5.513], [-3.93, 0.0, 5.513], [-3.93, 3.931, 5.513], [0.0, 0.0, 5.513], [0.0, 3.931, 5.513], [-7.863, 1.979, 6.988], [-7.865, -1.982, 6.984], [-3.954, 1.972, 6.96], [-3.959, 5.89, 6.956], [-11.762, -1.972, 6.953], [-11.764, 1.971, 6.956], [-1.967, 5.898, 8.309], [-1.958, 1.967, 8.311], [-5.901, 5.829, 8.426], [-9.826, -2.037, 8.43], [-9.83, 2.021, 8.432], [-5.895, 2.03, 8.43], [-9.807, -0.008, 9.706], [-5.913, -0.0, 9.698], [-1.868, 3.933, 9.685], [-2.055, -0.0, 9.683], [-5.92, 3.931, 9.869], [-9.814, 3.922, 9.87], [-3.824, 3.941, 10.897], [-0.108, -0.015, 10.918], [-7.856, 0.011, 11.026], [-11.744, 0.006, 11.034], [-3.97, 0.025, 11.02], [-6.102, 4.005, 12.554], [-9.596, 4.031, 12.539], [-7.883, 1.873, 12.69], [-7.837, -1.847, 12.611], [-11.673, 1.868, 12.748], [-4.041, 1.91, 12.702], [-0.051, 1.998, 12.709], [-3.853, 5.936, 12.689], [-1.578, -0.123, 13.486], [-2.296, 3.826, 13.452], [-5.831, -0.151, 13.406], [-9.856, -0.188, 13.437], [-7.834, 3.428, 14.67], [-5.078, 5.223, 14.882], [-10.519, -2.661, 14.899], [-7.844, 0.898, 14.989], [-0.821, 5.284, 15.063], [-3.132, 1.416, 14.99], [-5.49, 2.447, 15.579], [-10.228, 2.442, 15.443], [-7.823, -1.744, 15.469], [-0.724, 2.513, 15.847], [-3.142, 6.564, 15.912], [-5.68, -0.234, 16.212], [-10.054, -0.196, 16.281], [-0.663, -0.192, 16.309], [-3.12, 3.83, 16.161], [-7.855, 3.752, 17.054], [-7.922, 1.081, 17.614], [-5.385, 5.008, 17.565], [-0.816, 5.101, 17.63], [-10.219, -2.749, 17.593], [-3.112, 1.39, 17.582], [-5.579, 2.527, 18.613], [-3.143, 6.477, 18.664], [-10.169, 2.515, 18.214], [-7.813, -1.586, 18.252], [-0.835, 2.507, 18.778], [-10.334, -0.168, 19.321], [-7.752, 3.888, 19.567], [-3.107, 3.871, 19.579], [-0.795, -0.152, 19.266], [-5.481, -0.128, 19.047], [-7.53, 1.282, 20.364], [-5.415, 5.352, 20.409], [-0.784, 5.042, 20.591], [-10.413, -2.697, 20.32], [-3.299, 1.164, 20.229], [-0.971, 2.32, 21.529], [-10.063, 2.431, 20.944], [-5.428, 2.66, 21.454], [-3.026, 6.514, 21.385], [-7.978, -1.285, 21.062]]}, "structure_relaxed_in_r2scan": {"lattice_angstrom": [[0.0, 7.861, 0.0], [-11.791, -3.931, 0.0], [2.527, 1.588, 38.384]], "species": ["Cu", "Cu", "Cu", "Cu", "Cu", "Cu", "Cu", "Sc", "Sc", "Sc", "P", "P", "Ga", "P", "P", "Cu", "Cu", "Cu", "Sc", "Sc", "Sc", "P", "Sc", "P", "Ga", "Sc", "Ga", "Ga", "Ga", "Sc", "Sc", "Ga", "Ga", "As", "As", "As", "As", "As", "As", "Ga", "Ga", "Ga", "Ga", "Ga", "Ga", "P", "P", "P", "P", "P", "P", "Ga", "Ga", "Ga", "Ga", "Ga", "Ga", "As", "As", "As", "As", "As", "As", "Ga", "Ga", "Ga", "Ga", "Ga", "Ga", "P", "P", "P", "P", "P", "P", "Ga", "Ga", "Ga", "Ga", "Ga", "Ga", "As", "As", "As", "As", "As", "As", "Ga", "Ga", "Ga", "Ga", "Ga", "Ga", "P", "P", "P", "P", "P", "P", "Ga", "Ga", "Ga", "Ga", "Ga", "Ga", "As", "As", "As", "As", "As", "As", "Ga", "Ga", "Ga", "Ga", "Ga", "Ga", "P", "P", "P", "P", "P", "P", "Ga", "Ga", "Ga", "Ga", "Ga", "Sc", "Sc", "Ga", "As", "As", "As", "As", "As", "Sc", "Sc", "Sc", "Sc", "As", "Cu", "Cu", "Cu", "Cu", "Cu", "Sc", "Sc", "Sc", "Sc", "Sc", "Cu", "Cu", "Cu", "Cu", "Cu", "Sc", "Sc", "Sc", "Sc", "Sc", "Cu", "Cu", "Cu", "Cu", "Cu", "Sc", "Sc", "Sc", "Sc", "Sc", "Cu", "Cu", "Cu", "Cu", "Cu", "Sc", "Sc", "Sc", "Sc", "Sc"], "cartesian_positions_angstrom": [[-8.011, -1.629, -16.844], [-2.864, 5.853, -16.365], [-10.362, 2.238, -16.04], [-1.135, 2.139, -16.38], [-5.735, 2.309, -15.946], [-5.883, -0.294, -15.59], [-0.82, 7.57, -15.622], [-8.368, 4.135, -15.213], [-10.296, -0.329, -15.169], [-3.09, 3.599, -14.852], [-4.666, 5.712, -14.752], [-2.45, 1.189, -14.572], [-0.76, 5.178, -14.796], [-7.847, -1.05, -14.656], [-10.776, -2.842, -14.637], [-5.571, 3.681, -13.763], [-11.046, 2.936, -13.648], [-4.717, 1.236, -13.794], [-7.618, 1.332, -13.779], [-2.68, 6.762, -13.58], [-0.746, 1.597, -12.762], [-7.638, 3.847, -12.751], [-5.995, -1.46, -12.704], [-9.875, 0.713, -12.433], [-1.608, 4.405, -12.538], [-9.178, -1.875, -12.591], [-0.81, 6.812, -11.693], [-3.904, 4.12, -11.758], [-3.678, 0.169, -11.388], [-5.969, 2.31, -11.399], [-9.556, 3.001, -11.197], [-7.774, 0.132, -11.086], [-11.633, -0.083, -10.969], [-11.651, -2.329, -9.938], [-7.957, -2.112, -9.91], [-3.826, 2.116, -9.842], [-3.984, 5.945, -9.945], [0.031, 5.824, -9.578], [-7.816, 2.02, -9.471], [-9.801, -1.919, -8.361], [-1.823, 1.972, -8.394], [-5.927, -1.977, -8.456], [-2.075, 5.897, -8.326], [-5.728, 1.957, -8.19], [-9.822, 2.015, -8.082], [-9.839, -0.018, -6.921], [-9.819, 4.024, -6.9], [-5.886, -0.056, -6.972], [-5.887, 3.973, -6.962], [-1.975, 0.017, -6.99], [-1.965, 3.919, -6.98], [-7.861, 0.0, -5.61], [-7.861, 3.931, -5.61], [-3.93, 0.0, -5.61], [-3.93, 3.931, -5.61], [0.0, 0.0, -5.61], [0.0, 3.931, -5.61], [-7.861, 1.965, -4.171], [-7.861, -1.965, -4.171], [-3.93, 1.965, -4.171], [-3.93, 5.896, -4.171], [-11.791, -1.965, -4.171], [-11.791, 1.965, -4.171], [-9.826, 1.965, -2.731], [-9.826, -1.965, -2.731], [-5.896, 1.965, -2.731], [-5.896, 5.896, -2.731], [-1.965, 1.965, -2.731], [-1.965, 5.896, -2.731], [-9.826, 0.0, -1.39], [-9.826, 3.931, -1.39], [-5.896, 0.0, -1.39], [-5.896, 3.931, -1.39], [-1.965, 0.0, -1.39], [-1.965, 3.931, -1.39], [-7.861, 0.0, -0.048], [-7.861, 3.931, -0.048], [-3.93, 0.0, -0.048], [-3.93, 3.931, -0.048], [0.0, 0.0, -0.048], [0.0, 3.931, -0.048], [-7.861, 1.965, 1.39], [-7.861, -1.965, 1.39], [-3.93, 1.965, 1.39], [-3.93, 5.896, 1.39], [-11.791, -1.965, 1.39], [-11.791, 1.965, 1.39], [-9.826, 1.965, 2.83], [-9.826, -1.965, 2.83], [-5.896, 1.965, 2.83], [-5.896, 5.896, 2.83], [-1.965, 1.965, 2.83], [-1.965, 5.896, 2.83], [-9.826, 0.0, 4.172], [-9.826, 3.931, 4.172], [-5.896, 0.0, 4.172], [-5.896, 3.931, 4.172], [-1.965, 0.0, 4.172], [-1.965, 3.931, 4.172], [-7.861, 0.0, 5.513], [-7.861, 3.931, 5.513], [-3.93, 0.0, 5.513], [-3.93, 3.931, 5.513], [0.0, 0.0, 5.513], [0.0, 3.931, 5.513], [-7.864, 1.978, 6.981], [-7.863, -1.979, 6.975], [-3.961, 1.976, 6.948], [-3.965, 5.888, 6.941], [-11.76, -1.972, 6.939], [-11.765, 1.972, 6.946], [-1.974, 5.902, 8.311], [-1.958, 1.976, 8.31], [-5.898, 5.83, 8.441], [-9.83, -2.032, 8.44], [-9.834, 2.022, 8.446], [-5.896, 2.026, 8.448], [-9.818, -0.009, 9.699], [-5.91, -0.007, 9.694], [-1.847, 3.941, 9.672], [-2.077, 0.012, 9.651], [-5.908, 3.933, 9.859], [-9.836, 3.93, 9.854], [-3.811, 3.908, 10.892], [-0.14, -0.041, 10.92], [-7.862, 0.038, 11.014], [-11.731, -0.017, 11.07], [-3.975, 0.006, 11.039], [-6.098, 4.018, 12.555], [-9.621, 4.018, 12.524], [-7.862, 1.88, 12.661], [-7.85, -1.866, 12.57], [-11.628, 1.802, 12.854], [-4.063, 1.879, 12.751], [-0.039, 2.036, 12.798], [-3.848, 5.954, 12.731], [-1.518, -0.154, 13.458], [-2.288, 3.813, 13.411], [-5.866, -0.147, 13.409], [-9.809, -0.184, 13.46], [-7.842, 3.414, 14.687], [-5.096, 5.227, 14.861], [-10.513, -2.698, 14.887], [-7.831, 0.914, 15.021], [-0.873, 5.266, 15.076], [-3.082, 1.394, 14.976], [-5.463, 2.462, 15.58], [-10.248, 2.425, 15.491], [-7.813, -1.767, 15.434], [-0.684, 2.542, 15.828], [-3.178, 6.583, 15.879], [-5.722, -0.236, 16.199], [-9.965, -0.236, 16.281], [-0.7, -0.193, 16.256], [-3.085, 3.847, 16.04], [-7.862, 3.743, 17.057], [-7.92, 1.112, 17.652], [-5.377, 5.002, 17.554], [-0.848, 5.114, 17.633], [-10.236, -2.759, 17.597], [-3.08, 1.399, 17.566], [-5.6, 2.529, 18.605], [-3.119, 6.483, 18.64], [-10.155, 2.549, 18.219], [-7.829, -1.552, 18.169], [-0.844, 2.487, 18.817], [-10.351, -0.167, 19.274], [-7.778, 3.93, 19.559], [-3.096, 3.87, 19.555], [-0.782, -0.183, 19.285], [-5.467, -0.149, 19.039], [-7.482, 1.331, 20.379], [-5.412, 5.354, 20.432], [-0.769, 5.005, 20.655], [-10.484, -2.689, 20.343], [-3.31, 1.156, 20.219], [-1.024, 2.295, 21.538], [-10.037, 2.397, 20.951], [-5.428, 2.673, 21.414], [-3.013, 6.478, 21.372], [-7.994, -1.234, 21.008]]}}], "notes_on_the_results": {"notes": ["in cells 1, 2, 3 and 4 the two interfaces together are rich in the semiconductor's anions, as the search could choose among a face's endings and add atoms; a real contact with fewer to draw on could have another barrier", "in all of its cells the two crystals have mixed, so the interface isn't abrupt: the barrier there is that of the mixed layer found, and not of the contact's own crystal and face, and the interface energy includes the heat of that reaction, as far as this thin cell and short search let it go", "the search could add or remove atoms at the chemical potentials given, as if from a reservoir, and the interface energy includes what that gained; had the two crystals been their only source, with pure elements left over or the alloy's proportions shifted, the same cells would give −0.52 J/m², or less if those elements reacted in turn", "along (001) this ordered alloy is a stack of pure planes, and the search tried only three of each face's four endings, so which parent compound's layer meets the contact, and a surplus of up to a plane, may come from that limit or from only a slight preference"]}, "run_times": ["structure search with the learned potential PET-MAD, 5 runs (149 to 185 atoms): 407 to 1,018 s each on 16 vCPUs (AMD EPYC, Intel Xeon).", "r²SCAN relaxation in our DFT code, 4 runs (149 to 185 atoms): 422 to 643 s each on 16 vCPUs (AMD EPYC, Intel Xeon).", "r²SCAN single point in our DFT code (179 atoms): 292 s on 60 vCPUs (AMD EPYC).", "r²SCAN single point in our DFT code (149 atoms): 249 s on 16 vCPUs (AMD EPYC).", "r²SCAN single point in our DFT code, 2 runs (181 to 185 atoms): 111 to 195 s each on 60 vCPUs (AMD EPYC)."]}